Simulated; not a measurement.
{"formula": "La2Pd2Pt", "space_group": "Immm", "property": "electric field gradients and quadrupole couplings", "method": {"name": "r²SCAN", "program": "our DFT code", "known_error": "These runs use's own PAW data, which differ from the ground state's."}, "notes": ["The gradients are for atoms at rest. Vzz is the tensor's principal value of largest size. A coupling is the size of eQVzz/h, for the isotope's tabulated quadrupole moment Q (Stone, IAEA, INDC(NDS)-0833, 2021).", "Spin–orbit coupling is left out, which can move the gradients at and beside Pt. In our tests it moved some heavy elements' by next to nothing, and Bi's in Bi₂Se₃ by over half.", "We haven't compared a gradient at Pt with measurement, so the known error doesn't cover it."], "caution": "Some of these results are doubtful; see the notes after them.", "values": {"sites": {"La": {"Vzz_1e21_V_per_m2": 6.52, "asymmetry": 0.52, "isotope": "139La", "quadrupole_coupling_size_MHz": 32.5, "highest_NQR_line_MHz": 6.76}, "Pd": {"Vzz_1e21_V_per_m2": 18.1, "asymmetry": 0.13, "isotope": "105Pd", "quadrupole_coupling_size_MHz": 289, "highest_NQR_line_MHz": 86.3}, "Pt": {"Vzz_1e21_V_per_m2": -33.9, "asymmetry": 0.9, "Vzz_axis": "along b"}}}, "structure": {"cell": {"a": 4.192, "b": 6.795, "c": 8.065}, "sites": [["La", "4i", 0, 0, 0.2685], ["Pd", "4g", 0, 0.2992, 0], ["Pt", "2b", 0, 0.5, 0.5]], "relaxed_in": "r²SCAN", "starting_structure": "a calculated one from the Alexandria database"}, "ground_state": {"method": "r²SCAN", "program": "our DFT code", "energy_above_hull_meV_per_atom": 76, "magnetic_order": "none"}, "notes_on_the_results": {"notes": ["By Löwdin's projections in our DFT code, Pt's d orbitals hold 9.05 electrons, and dxy + dx²−y² − (dxz + dyz)/2 − dz² is −0.06, with z along the axis of Vzz. These counts move charge from anions to cations, so they compare only between sites with like neighbours, and to about 0.03 electron. A positive imbalance makes Vzz more positive, but uneven p orbitals, which aren't counted, often outweigh it.", "The gradient at Pd and Pt is what is left of large parts that cancel. In our repeats of gradients over 0.3 × 10²¹ V/m² that passed our other checks, our DFT code's and VASP's sizes differed by over a quarter at 3 of 36 sites of Pd.", "At La and Pd, a coarser mesh of k-points may change the gradient by up to a quarter, or by 0.04 × 10²¹ V/m² where it is small.", "Where the asymmetry is near 1, Vzz's sign and axis say little."]}, "run_times": {"this_property": ["Our DFT code, r²SCAN single point with electric field gradients (5 atoms, 3,600 k-points): 2.6 min on 4 vCPUs (Intel Xeon).", "Our DFT code, r²SCAN single point with electric field gradients on a coarser k-mesh as a check (5 atoms, 1,728 k-points): 41 s on 4 vCPUs (Intel Xeon).", "Our DFT code, r²SCAN single point (5 atoms, 768 k-points): 15 s on 4 vCPUs (AMD EPYC).", "Together these used 14 vCPU-minutes."]}}